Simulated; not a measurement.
{"formula": "Ba2CuO2Br", "space_group": "R-3m", "property": "dielectric response", "method": {"name": "r²SCAN perturbation theory for the field, and r²SCAN+rVV10 finite displacements for the vibrations, at 0 K", "program": "dft", "known_error": "In our tests against measurements, in r²SCAN, electronic permittivities under 5, in transition metals' compounds, were typically 10% off (4 crystals), and static ones under 20 were 4% off (85, mostly measured at room temperature)."}, "notes": ["Our six compounds of Cu had electronic permittivities 15 to 38% too high.", "The indices and the reflectance, at normal incidence, hold well below the gap and above the vibrations, and the polarisability is by Clausius and Mossotti's relation. A single permittivity is a mean over directions, and the single index and the reflectance follow from the mean electronic permittivity. The principal indices are listed lowest first, and the birefringence is their spread.", "Tensors have x along a and y in the plane of a and b, and a Born tensor is that of the atom at its site's listed position, with a row for each direction of the field.", "The listed frequencies are harmonic, at Γ and transverse, with each degenerate set given once. Stability away from Γ wasn't calculated.", "The remaining notes are on the crystal's structure and ground state.", "r²SCAN+rVV10 puts Cu's and Ag's filled d levels too high, so such a compound's gap is typically 0.8 to 1.5 eV too narrow, and can close."], "structure": {"cell": {"a": 4.287, "c": 29.032}, "sites": [["Ba", "6c", 0, 0, 0.2484], ["Cu", "3a", 0, 0, 0], ["O", "6c", 0, 0, 0.0615], ["Br", "3b", 0, 0, 0.5]], "relaxed_in": "r²SCAN+rVV10", "starting_structure": "a measured one from the Crystallography Open Database"}, "values": {"static_permittivity": 7.97, "electronic_permittivity": 3.65, "ionic_permittivity": 4.32, "refractive_index": 1.91, "principal_refractive_indices": [1.858, 1.935, 1.935], "birefringence": 0.076, "reflectance_below_the_gap": 0.098, "electronic_polarisability_Å3_per_formula_unit": 17.2, "static_permittivity_tensor": [[8.43, 0, 0], [0, 8.43, 0], [0, 0, 7.03]], "electronic_permittivity_tensor": [[3.74, 0, 0], [0, 3.74, 0], [0, 0, 3.45]], "born_charges_e": [{"site": "Ba", "mean": 2.64, "tensor": [[2.86, 0, 0], [0, 2.86, 0], [0, 0, 2.2]]}, {"site": "Cu", "mean": -0.01, "tensor": [[-0.72, 0, 0], [0, -0.72, 0], [0, 0, 1.43]]}, {"site": "O", "mean": -1.99, "tensor": [[-1.91, 0, 0], [0, -1.91, 0], [0, 0, -2.15]]}, {"site": "Br", "mean": -1.29, "tensor": [[-1.18, 0, 0], [0, -1.18, 0], [0, 0, -1.51]]}], "infrared_active_frequencies_cm-1": [78, 121, 124, 146, 302, 649], "permittivity_that_each_adds": [0.69, 0.48, 1.31, 0.58, 1.13, 0.13], "other_optical_frequencies_cm-1": [47, 114, 259, 614], "highest_polar_longitudinal_frequency_cm-1": 688}, "ground_state": {"method": "r²SCAN+rVV10", "program": "dft", "energy_above_hull_meV_per_atom": 0, "magnetic_order": "none"}, "notes_on_the_results": {"notes": ["Of the 4.32 that the ions add to the mean permittivity, 1.31 comes from the vibration at 124 cm⁻¹ (kinetic energy 76% Cu and 23% Ba), 1.13 from that at 302 cm⁻¹ (91% O) and 0.69 from that at 78 cm⁻¹ (82% Br and 12% Ba). The polar vibrations' mean frequency, weighted by what each adds and taken over inverse squares, is 126 cm⁻¹.", "The lowest optical vibration's kinetic energy is 90% Ba and 10% O, and the highest one's 69% O and 31% Cu.", "The structure's symmetry forbids piezoelectricity."]}, "run_times": {"this_property": ["r²SCAN+rVV10 finite-difference Γ-point phonons with their ground state (6 atoms, 100 k-points): 13 s on 16 vCPUs (AMD EPYC).", "r²SCAN DFPT permittivity and Born charges with their ground state (6 atoms, 100 k-points, further k-points of its own for the field's response): 23 s on 4 vCPUs (AMD EPYC).", "Together these used 5.0 vCPU-minutes."]}}